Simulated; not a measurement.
{"formula": "K4TlCl5", "space_group": "I4/m", "property": "refractive index and optical absorption", "method": {"name": "r²SCAN with spin–orbit coupling, by independent particles, with the shift that would give HSE06's gap without the coupling, and without excitons, local fields or phonons", "program": "dft", "known_error": "In our tests it missed 15 measured gaps of compounds of Tl, Pb or Bi by 0.4 eV on average, mostly too low, and eight refractive indices were 4% too high."}, "notes": ["Each transition is smeared by 0.1 eV, which limits how well an onset is placed.", "In our tests on five halides of Tl or Pb, HSE06's gap with the coupling was 0.4 to 1.0 eV narrower than the measured one.", "The remaining notes are on the crystal's structure and ground state.", "Without spin–orbit coupling, the gap in r²SCAN+rVV10 of a halide of Tl or Pb is typically about 10% too narrow.", "With spin–orbit coupling a gap in r²SCAN+rVV10 is usually too narrow, so it needn't be nearer the real one than the gap without."], "values": {"refractive_index_at_long_wavelengths": 1.68, "electronic_permittivity": 2.81, "refractive_index_at_589_nm": 1.71, "refractive_index_at_589_nm_by_polarisation": {"across c": 1.7, "along c": 1.74}, "birefringence_at_long_wavelengths": 0.026, "birefringence_at_589_nm": 0.036, "abbe_number": 26, "onset_of_direct_absorption_at_1_per_μm_eV": 4.43, "onset_above_band_gap_eV": 0.0, "onset_of_direct_absorption_at_10_per_μm_eV": 4.43, "direct_absorption_at_589_nm_per_μm": 0, "efficiency_of_an_ideal_solar_cell_0.5_μm_thick_by_direct_absorption_percent": 0.0}, "structure": {"cell": {"a": 9.902, "c": 6.263}, "sites": [["K", "8h", 0.2003, 0.3973, 0], ["Tl", "2a", 0, 0, 0], ["Cl", "2b", 0, 0, 0.5], ["Cl", "8h", 0.1018, 0.6945, 0]], "relaxed_in": "r²SCAN+rVV10", "starting_structure": "a calculated one from the Alexandria database"}, "ground_state": {"method": "r²SCAN+rVV10", "program": "dft", "energy_above_hull_meV_per_atom": 7, "magnetic_order": "none"}, "notes_on_the_results": {"notes": ["Every transition is moved up by 0.48 eV, which without the coupling would make the least direct gap 5.00 eV, as in HSE06. The coupling narrows r²SCAN's least direct gap by 0.57 eV, to 3.95 eV, which the shift makes 4.43 eV. It narrows r²SCAN's band gap by 0.55 eV, and the same change turns the 4.98 eV in HSE06 into 4.43 eV.", "All polarisations reach 1 per μm together, at 4.43 eV.", "Up to 11 eV, the mean ε₂, smoothed by 0.1 eV, has 5 peaks, of which the lowest in energy and the most prominent are 1.3 at 4.5 eV, 2.3 at 6.5 eV, 3.3 at 7.3 eV and 3.4 at 9.1 eV.", "Without the coupling, by the same functional and shift, absorption would reach 1 per μm at 5.00 eV, which is 0.02 eV above its band gap of 4.98 eV; the spread between polarisations would be 0.26 eV; the index at 589 nm would be 1.70; the Abbe number would be 29.7; a film's efficiency would be 0.0%."]}, "run_times": {"this_property": ["r²SCAN single point, 2 runs (10 atoms): 7 s (32 k-points) and 16 s (160 k-points) on 4 vCPUs (Intel Xeon).", "r²SCAN single point with band energies, 2 runs (10 atoms, 32 k-points): 14 s (bands at 27 k-points) and 18 s (bands at 47 k-points) on 4 vCPUs (Intel Xeon).", "HSE06 single point with band energies (10 atoms, 3×3×3 k-mesh, bands at 4 k-points): 17 s on 16 vCPUs (Intel Xeon).", "r²SCAN+SOC single point with band energies (10 atoms, 32 k-points, with a search for the band edges over many further k-points): 11 s on 16 vCPUs (AMD EPYC).", "r²SCAN+SOC single point with independent-particle optics (10 atoms, 5×5×5 k-mesh, 15×15×15 k-mesh for the optics, 192 bands): 6.9 min on 16 vCPUs (Intel Xeon).", "r²SCAN single point with independent-particle optics (10 atoms, 5×5×5 k-mesh, 15×15×15 k-mesh for the optics, 96 bands): 48 s on 16 vCPUs (Intel Xeon).", "r²SCAN single point with independent-particle optics (10 atoms, 48 k-points, 12-point k-mesh for the optics, 96 bands, k·p interpolation between the k-points): 61 s on 4 vCPUs (Intel Xeon).", "Together these used 2.3 vCPU-hours."]}}